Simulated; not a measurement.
{"formula": "CsRbSnTeS2", "space_group": "C2/m", "property": "spin–orbit splittings at the band edges", "method": {"name": "r²SCAN with spin–orbit coupling", "program": "dft", "known_error": "In our tests on 11 semiconductors with no atom heavier than tellurium, r²SCAN's split-off energies were typically 5% under the measured ones (in Carrier and Wei, arXiv:cond-mat/0403409), while its gaps are usually too narrow, and its spin splittings have had only one test against measurement (Sakano et al., arXiv:1205.3005)."}, "notes": ["The bands, and so the gap, were made self-consistent with spin–orbit coupling, with no atom moved.", "The crystal has an inversion, which with time reversal keeps every level twofold, so no band's spins are split.", "Coordinates of k are in the reciprocal axes of the conventional cell.", "The remaining notes are on the crystal's structure and ground state.", "The gap in r²SCAN+rVV10 is typically 20 to 30% too narrow, by our tests."], "structure": {"cell": {"a": 14.398, "b": 7.273, "c": 10.6, "beta": 126.8}, "sites": [["Cs", "4i", 0.2262, 0, 0.8568], ["Rb", "4i", 0.4272, 0, 0.6357], ["Sn", "4i", 0.123, 0, 0.19], ["Te", "4i", 0.1076, 0, 0.4294], ["S", "4g", 0, 0.2496, 0], ["S", "4i", 0.305, 0, 0.2403]], "relaxed_in": "r²SCAN+rVV10", "starting_structure": "a calculated one from the Open Quantum Materials Database"}, "values": {"r²SCAN_gap_without_the_coupling_eV": 2.07, "r²SCAN_gap_with_the_coupling_eV": 2.01, "valence_top_at": "zone-boundary point k = (1, 0, 0)", "conduction_bottom_at": "Γ", "valence_spin_splitting_meV": 0, "valence_spin_splitting_coefficient_α_eV_Å": 0, "conduction_spin_splitting_meV": 0, "conduction_spin_splitting_coefficient_α_eV_Å": 0}, "ground_state": {"method": "r²SCAN+rVV10", "program": "dft", "energy_above_hull_meV_per_atom": 1, "magnetic_order": "none"}, "notes_on_the_results": {"notes": ["Without the coupling, the valence edge at the zone-boundary point k = (1, 0, 0) has three levels within 445 meV. With it, the second pair of levels there lies 362 meV lower than the first, and the third 618 meV lower. The closest fit to one threefold level has a split-off energy of 320 meV. That doesn't count as a value, since levels so far apart may be unrelated, and fit by chance.", "Without the coupling, the conduction edge isn't a threefold level that lies clear of the other bands, so it gets no split-off energy."]}, "run_times": {"this_property": ["r²SCAN single point, 2 runs (12 atoms): 11 s (24 k-points) and 30 s (96 k-points) on 4 vCPUs (Intel Xeon).", "r²SCAN single point with band energies (12 atoms, 24 k-points, bands at 65 k-points): 17 s on 16 vCPUs (Intel Xeon).", "r²SCAN single point with band energies, 2 runs (12 atoms, 24 k-points): 21 s (bands at 22 k-points) and 26 s (bands at 11 k-points) on 4 vCPUs (Intel Xeon).", "r²SCAN+SOC single point with band energies (12 atoms, 24 k-points, with a search for the band edges over many further k-points): 22 s on 16 vCPUs (Intel Xeon).", "Together these used 16 vCPU-minutes."]}}